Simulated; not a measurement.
{"material": "amorphous La₂Si₂O₇ on InP", "family": "amorphous insulators on silicon, germanium and other cubic channels", "design": {"channel": "InP", "host": "La", "guest": "Si", "share": 0.5, "nitrogen": 0}, "what": "band alignment of amorphous La₂Si₂O₇ and InP(001), as the mean of 10 stacks", "method": "A stack is periodic, with two abrupt interfaces on InP(001), and has no native oxide, interlayer, hydrogen or fixed charge. Both of the channel's faces end in In. The insulator has just enough extra anions to take the electrons of the faces' cut bonds. The insulator was melted and quenched between the faces by the learned potential PET-MAD, with every mass set to 25 u, under restraints that keep the channel whole, its back bonds free of anions, the anions apart and the film unpolarised. Then r²SCAN relaxed it for up to about eight steps at one k-point, with the channel's inner planes held, and lined up the two sides by the potentials at their atoms. The insulator's edges are medians over 6 cells of the glass alone, which PET-MAD quenched and r²SCAN relaxed. They are from PBE0 with 1/ε∞ of exact exchange, in one snapshot of PET-MAD's zero-point and 300 K vibrations. The channel's edges are HSE06's at r²SCAN's lattice, with the valence edge raised as spin–orbit coupling raises r²SCAN's. The code is our DFT code, but for the channel's lattice and spin–orbit shift and the glass's ε∞, which are VASP's. The optical permittivity is from r²SCAN in VASP.", "check_against_measurements": {"summary": "This method failed its check, against internal photoemission from one group on 12 channels and photoemission from seven groups on silicon. Between channels, a change in the insulator's conduction edge over the channel's valence edge was 0.68 eV off (root mean square), where 0.5 was allowed and predicting no change gives 0.70. A change of insulator was 0.69 eV off for electrons, against 0.64, and 0.87 for holes, against 0.92. Without silica, both were about twice as far off as predicting no change. Against internal photoemission, the conduction edges of insulators other than silica lay 0.5 eV too low on silicon, on average, and 0.5 eV too high on germanium. Barriers for holes were 0.7 eV too high on average, and Al₂O₃'s and HfO₂'s on silicon 0.9 to 2.3 eV too high. Nine of the alloy channels weren't compared, SiGe among them. The channel's gap, which the barrier for electrons subtracts, is unchecked, as are the density, the permittivity and the bonds.", "properties": {}}, "caveats": ["The potential feels no long-range field, and it sets where the ions near the interface end up, and so the interface's dipole. Melting eight pairs again in r²SCAN moved their mean barriers by up to 0.7 eV, and the standard errors leave that out.", "A stack has a gap if r²SCAN gives it over 0.3 eV at its one k-point. The others are averaged in, and the mean is unsound if they are the majority.", "By our own rule, a cell is partly crystallised if its cations' strongest Bragg peak is over half a perfect crystal's. Glassy ones have 0.15 to 0.4 of it, and some lie between.", "The hybrid's gaps of these glasses can miss those of real films by about 2 eV either way. Silica's is 9.9 eV against a measured 8.9 (Afanas'ev and Stesmans, 2000)."], "percent_of_stacks_with_a_gap": 100.0, "channel_gap_ev": 1.329, "values": {"electron_barrier_ev": 3.296, "hole_barrier_ev": 2.125, "insulator_gap_ev": 6.75, "density_g_cm3": 4.48, "optical_permittivity": 3.163}, "standard_errors_of_sampling": {"electron_barrier_ev": 0.152, "hole_barrier_ev": 0.115, "insulator_gap_ev": 0.144, "density_g_cm3": 0.024, "optical_permittivity": 0.019}, "standard_deviation_between_stacks_ev": 0.304, "with_the_glass_edges_from": {"r2scan": {"electron_barrier_ev": 2.429, "hole_barrier_ev": 0.863}, "hse06": {"electron_barrier_ev": 2.768, "hole_barrier_ev": 1.577}, "dielectric_dependent_pbe0_at_rest": {"electron_barrier_ev": 3.328, "hole_barrier_ev": 2.358}}, "partly_crystallised_but_counted_with_the_rest": {"stacks": "0 of 10", "cells_of_the_glass": "0 of 6"}, "definitions": "The barrier for holes is the channel's valence edge less the insulator's, and that for electrons is the insulator's conduction edge less the channel's. By our own rule, the glass's valence edge passes over one filled level for every 20 anions, which in oxides usually puts it 0.2 to 0.7 eV under the highest, and with nitrogen can put it further. Its conduction edge passes over up to as many empty levels that are spread over fewer than ten atoms.", "run_times": ["r²SCAN and HSE06 on the channel's crystal in our DFT code (8 atoms): 28 s on 16 vCPUs (AMD EPYC).", "melt, quench and vibrations of the glass with PET-MAD, 6 runs (99 atoms): 2,179 to 2,580 s each on 4 vCPUs (AMD EPYC).", "r²SCAN relaxation of the glass in our DFT code, 6 runs (99 atoms): 121 to 336 s each on 16 vCPUs (AMD EPYC, Intel Xeon).", "levels of the glass in our DFT code, once with HSE06 and twice with dielectric-dependent PBE0, 6 runs (99 atoms): 197 to 767 s each on 16 vCPUs (AMD EPYC, Intel Xeon).", "melt and quench of the insulator on the channel with PET-MAD, 10 runs (243 atoms): 645 to 1,238 s each on 16 vCPUs (AMD EPYC, Intel Xeon).", "r²SCAN relaxation of the stack in our DFT code, 10 runs (243 atoms): 267 to 390 s each on 16 vCPUs (AMD EPYC, Intel Xeon)."]}